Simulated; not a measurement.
{"step": "CH3NH* → CH2NH* + H*", "face": "TiSi(210)", "about": "Part of a network of reactions for the thermal atomic layer deposition of TiSi on itself. The slab was cut from the crystal at rev-vdW-DF2's lattice (a = 6.520, b = 3.632, c = 4.994 Å), and is 8.2 Å thick, with its lowest 56% of atoms held and Si outermost. In rev-vdW-DF2 it had the lowest surface energy of 38 endings of 9 low-index faces that aren't polar, each in its smallest cell, at chemical potentials midway between those of the film's equilibria with its two neighbouring solids. In rev-vdW-DF2's tests of this slab with Cl, CO and an adatom, a finer k-mesh than the energies' moved an energy of adsorption by up to 0.005 eV (0.3%), a wider cell (where the site was the same) by 0.006 eV (0.4%), and more held layers by 0.03 eV (1.6%), where the percentages are of those energies' mean size.", "method": "Plane-wave PAW DFT in our DFT code. rev-vdW-DF2 made the structures and vibrations, from starts that learned potentials proposed, and r²SCAN+rVV10, optB88-vdW and RPBE are single points on those structures. optB88-vdW is close kin to rev-vdW-DF2, so their agreement shows little, and RPBE has no dispersion, so it binds large fragments too weakly. A star marks what is adsorbed. Each fragment is alone in its cell on a clean face, where a film that grows is crowded and rough. Energies are electronic, with no zero-point energy unless they say so. The slab is Ti32Si32, with its lowest 36 atoms held, in a cell of 0.97 nm² by 25 Å, with a dipole correction. Its k-mesh is 2×2 shifted for structures and 3×3 shifted for energies, which are extrapolated from a Gaussian smearing of 0.2 eV. Each energy had a search for lower electronic states. rev-vdW-DF2's also tested for a magnet, and the other methods have spin only where it found one. Wavenumbers are with the slab held still, so by the reduced mass the stretch of a bond to one of its atoms is too low, by up to about half where that atom is much the lighter. Reactants and products are each at their lowest found, and apart, from runs that aren't among those timed here. Atoms count as bonded within 1.22 times the sum of their covalent radii plus 0.1 Å, and hollows of different stacking aren't told apart.", "search": "The learned potential PET-MAD began 18 scans and 40 guesses with the bonds half made, and refined the lowest, which it also tried at 24 other places. Another learned potential climbed from 32 copies of the lowest tops. DFT tried 4 of the lowest paths, and a lower one may exist. Moves between sites and conformers are taken to be faster than the step. One calculator jumped between all these structures, which is the likely cause of any warning on its trajectory's energy.", "known_errors": ["Against 15 barriers of small molecules on Ru, Rh, Ir and NiAl, derived from measurements (three are those of functionals that match molecular beams, one of them RPBE), the mean absolute error was 0.41 eV (46% of the mean size) in rev-vdW-DF2, 0.50 (55%) in r²SCAN+rVV10, 0.35 (39%) in optB88-vdW and 0.16 (18%) in RPBE. On average rev-vdW-DF2 put the 7 from the gas 0.56 eV (77%) too low, the 5 splittings on the surface 0.29 eV (31%) too low and the 3 recombinations 0.28 eV (22%) too high. In rev-vdW-DF2, 29 differences between them of over 0.2 eV (0.87 on average) were 58% off, and 86% had the right sign. So rev-vdW-DF2 missed our pass mark (0.2 eV and 25%, with differences under 50% off and 85% right in sign). RPBE met it. Trends between faces are barely tested. No measured case had a halogen, a precursor or a large ligand, or was on Mo or a silicide.", "A random 162 steps were searched again on PET-MAD alone, about three times as hard and from another seed. In rev-vdW-DF2 its top was over 0.1 eV lower (about 14% of a typical barrier) in 24, and that much higher in 11. Only 10 of the lower ones were converged saddles that lead to the products, and those were at most 0.5 eV lower.", "As a test of the program alone, VASP made r²SCAN+rVV10 single points on the same structures for 1099 steps of smaller fragments without spin. Its barriers differed from our DFT code's by a mean 0.004 eV (0.6% of their mean size), and by at most 0.03."], "outcome": "The top is a saddle that was converged on DFT's forces, with a negative curvature along its mode. DFT relaxations from its two sides gave the structures before and after it. Those could stop at 0.05 eV/Å, so either may be a shelf and no true minimum.", "top_above_the_reactants_eV": {"rev-vdW-DF2": 0.93, "r²SCAN+rVV10": 1.01, "optB88-vdW": 1.01, "RPBE": 1.18, "range": "0.25 eV, 24% of their mean size (0.08 eV without RPBE)"}, "reaction_energy_eV": {"rev-vdW-DF2": 0.33, "r²SCAN+rVV10": 0.4, "optB88-vdW": 0.44, "RPBE": 0.71, "range": "0.38 eV, 81% of their mean size (0.11 eV without RPBE)", "signs": "agree"}, "rates": {"about": "By transition-state theory, at kT/h over the highest in free energy of the top and the two sides, with no tunnelling, diffusion or count of equivalent paths. Where two fragments meet, a constant is per site, and is to be multiplied by both coverages. The adsorbate's atoms vibrate harmonically on a rigid slab, with imaginary modes and those under 50 cm⁻¹ raised to that, which understates the entropy of what is loosely bound.", "°C": [200, 300, 400], "forward": {"rev-vdW-DF2_zero_point_change_to_the_top_eV": -0.19, "rev-vdW-DF2_prefactor_over_the_top_at_300_°C_per_s": "2.3e+12", "log10_rate_constant_per_s": {"rev-vdW-DF2": [4.4, 5.9, 6.9], "r²SCAN+rVV10": [3.6, 5.2, 6.3], "optB88-vdW": [3.6, 5.2, 6.3], "RPBE": [1.8, 3.6, 5.0], "range": [2.6, 2.3, 1.9], "range_without_RPBE": [0.8, 0.7, 0.6]}}, "backward": {"rev-vdW-DF2_zero_point_change_to_the_top_eV": -0.03, "rev-vdW-DF2_prefactor_over_the_top_at_300_°C_per_s": "1.8e+13", "log10_rate_constant_per_s": {"rev-vdW-DF2": [7.2, 8.3, 9.1], "r²SCAN+rVV10": [7.0, 8.2, 9.0], "optB88-vdW": [7.4, 8.5, 9.3], "RPBE": [8.4, 9.3, 10.0], "range": [1.4, 1.1, 1.0], "range_without_RPBE": [0.4, 0.3, 0.3]}}}, "in_rev-vdW-DF2": {"apart": {"CH3NH*": "N to 1 Si and 1 Ti", "CH2NH*": "C to 2 Ti; H to 1 Ti; N to 1 Si and 1 Ti", "H*": "H to 1 Si and 2 Ti"}, "along_the_path": {"before": {"eV_against_the_top_on_the_structures_mesh": -0.71, "parting_C1–H3_Å": 1.13, "bonded": "C to 1 Ti; H to 1 Ti; N to 1 Si and 2 Ti"}, "top": {"eV_against_the_top_on_the_structures_mesh": 0.0, "parting_C1–H3_Å": 1.69, "bonded": "C to 1 Ti; H to 1 Si and 1 Ti; N to 1 Si and 2 Ti"}, "after": {"eV_against_the_top_on_the_structures_mesh": -0.13, "parting_C1–H3_Å": 2.25, "bonded": "C to 1 Ti; H to 1 Si and 1 Ti; N to 1 Si and 2 Ti"}}, "at_the_top": {"bonds_to_the_slab_Å": {"C1–Ti(s)": [2.22], "H3–Ti(s)": [1.82], "H3–Si(s)": [1.9], "N5–Si(s)": [1.84], "N5–Ti(s)": [2.21, 2.56]}, "own_bonds_Å": {"C1–H2": 1.09, "C1–H4": 1.09, "C1–N5": 1.44, "N5–H6": 1.04}, "bader_charge_e": -1.14, "bader_charges_e": {"C1": 0.12, "H2": 0.05, "H3": -0.21, "H4": 0.04, "N5": -1.48, "H6": 0.35}, "work_function_eV": {"clean": 4.59, "with_it": 4.03}, "d_band_centre_of_the_bonded_atoms_when_clean_eV": 1.05, "largest_move_of_a_slab_atom_Å": 0.23, "wavenumbers_cm-1": "865i 126 246 318 449 454 507 670 826 960 1071 1112 1246 1401 1518 2990 3071 3078", "structure_Å": "C1 0.00 0.00 1.81; H2 -0.17 0.94 2.35; H3 -1.54 -0.11 1.11; H4 -0.14 -0.90 2.43; N5 1.23 -0.03 1.07; H6 1.93 -0.72 1.42; Ti(s) -0.46 -0.08 -0.35; Si(s) -3.10 -0.14 0.03; Ti(s) 2.32 -1.34 -0.84; Si(s) 1.69 1.43 0.04"}}, "run_times": ["a search for a fragment's poses with the learned potential PET-MAD (70 atoms): 124 s on 16 vCPUs (AMD EPYC).", "a search for a step's saddles with the learned potential PET-MAD (70 atoms): 521 s on 16 vCPUs (Intel Xeon).", "rev-vdW-DF2 search for a saddle and its ends in our DFT code, with the learned potential PET-MAD choosing the steps, 2 runs (70 atoms): 327 to 699 s each on 16 vCPUs (AMD EPYC).", "rev-vdW-DF2 relaxation of a slab in our DFT code (64 atoms): 52 s on 16 vCPUs (Intel Xeon).", "rev-vdW-DF2 single point on a slab in our DFT code, with a search for lower electronic states, 3 runs (64 to 70 atoms): 60 to 227 s each on 16 vCPUs (AMD EPYC, Intel Xeon).", "r²SCAN+rVV10 single point on a slab in our DFT code, with a search for lower electronic states, 2 runs (64 to 70 atoms): 145 to 346 s each on 16 vCPUs (Intel Xeon).", "optB88-vdW single point on a slab in our DFT code, with a search for lower electronic states, 2 runs (64 to 70 atoms): 36 to 72 s each on 16 vCPUs (AMD EPYC, Intel Xeon).", "RPBE single point on a slab in our DFT code, with a search for lower electronic states, 2 runs (64 to 70 atoms): 32 to 53 s each on 16 vCPUs (Intel Xeon).", "searches for saddles and their ends with a learned potential, and not DFT (70 atoms): 20 s on one shared H100.", "rev-vdW-DF2 force constants of an adsorbate by finite differences in our DFT code (70 atoms): 768 s on 16 vCPUs (Intel Xeon)."]}